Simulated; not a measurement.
{"formula": "Bi2CuMnSe5", "space_group": "Cmc2_1", "property": "magnetic ground state among collinear orders", "method": {"name": "r²SCAN+rVV10", "program": "dft", "known_error": "On metals of V to Ni other than oxides and halides in our tests, it told rightly whether a magnet has a net moment or is an antiferromagnet in 82 of 96, made strong magnets' net moments 14% too large on average, and gave moments to 13 of 22 that have no magnetic order. Its competing phases and elements may have used any of our builds. Put on one zero, their energies agreed within 0.13 meV per atom in nine of ten, but about one magnetic run in fifty ended in another state."}, "notes": ["The moments are spins alone, and a site's is that within a sphere whose radius is about 0.4 of its atom's shortest bond.", "A label such as Bi2 counts that element's sites, in the structure's order.", "The values with spin–orbit coupling rest on a further run, with no atom moved and the spins started along c. All the others leave it out.", "The polarisation is averaged over about 0.1 eV.", "In our tests, without rVV10, r²SCAN made most magnetic metals' net moments too large, a few by over half. A weak moment can be several times too large, and even a large one may not be real.", "Without a U, r²SCAN+rVV10 can turn an insulating sulfide or selenide with moments into a metal, as r²SCAN did GaV₄S₈ in our tests, though most such metals had no gap in HSE06 either."], "caution": "Some of these results are doubtful; see the notes after them.", "structure": {"cell": {"a": 3.949, "b": 17.883, "c": 12.125}, "sites": [["Bi", "4a", 0, 0.1004, 0], ["Bi", "4a", 0, 0.1354, 0.3954], ["Cu", "4a", 0, 0.4179, 0.1873], ["Mn", "4a", 0, 0.1996, 0.7298], ["Se", "4a", 0, 0.0496, 0.7842], ["Se", "4a", 0, 0.2907, 0.3791], ["Se", "4a", 0, 0.3006, 0.0883], ["Se", "4a", 0, 0.3486, 0.7344], ["Se", "4a", 0, 0.4913, 0.0206]], "relaxed_in": "r²SCAN+rVV10", "starting_structure": "a calculated one from the Alexandria database"}, "values": {"magnetic_order": "ferromagnetic", "kind_of_order_is_decided_in_this_method": true, "net_moment_μB_per_formula_unit": 4.0, "magnetisation_T": 0.22, "site_moments_μB": {"Bi2": 0.03, "Cu": -0.12, "Mn": 4.08, "Se1": -0.05, "Se2": -0.07, "Se3": -0.08}, "spin_polarisation_at_fermi_level_percent": 98, "whole_band_gap_of_the_insulating_spin_eV": 0.95, "with_spin_orbit": {"sizes_of_spin_moments_μB": {"Mn": 4.07}, "net_spin_moment_μB_per_formula_unit": 3.99}, "without_it_on_the_same_k_points": {"sizes_of_spin_moments_μB": {"Mn": 4.08}, "net_spin_moment_μB_per_formula_unit": 4.0}, "list_of_orders": [{"order": "parallel spins", "energy_meV_per_magnetic_atom": 0}, {"order": "spins opposed in none of the Mn–Mn pairs at 3.95 Å, none at 6.62 Å and all at 9.15 Å", "energy_meV_per_magnetic_atom": 26}, {"order": "spins opposed in none of the Mn–Mn pairs at 3.95 Å, 1/4 at 6.62 Å and all at 9.15 Å", "energy_meV_per_magnetic_atom": 38}, {"order": "spins opposed in none of the Mn–Mn pairs at 3.95 Å, half at 6.62 Å and none at 9.15 Å", "energy_meV_per_magnetic_atom": 39}, {"order": "spins opposed in all of the Mn–Mn pairs at 3.95 Å, half at 6.62 Å and half at 9.15 Å", "energy_meV_per_magnetic_atom": 67}]}, "ground_state": {"method": "r²SCAN+rVV10", "program": "dft", "energy_above_hull_meV_per_atom": 65}, "notes_on_the_results": {"notes": ["By their coarse meshes of k-points, the list's energies can be several meV off.", "This is the lowest state found from eight collinear starts. The list's distances and energies, per Mn, are from rougher runs with fewer k-points, on the structure relaxed from parallel spins. With the two compared states relaxed and with the full k-points, the best other state lies 27 meV per Mn higher. The list leaves out further states, from +50 up.", "It is a half-metal, with its gap in the minority spin."]}}